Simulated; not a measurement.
{"formula": "DyErCu2O2Se2", "space_group": "P4mm", "property": "relaxed structure and formation energy", "method": {"name": "r²SCAN", "program": "our DFT code", "known_error": "On compounds of trivalent lanthanides with 4f in the core in our tests, it missed measured volumes by 1.5% and five formation enthalpies by 0.1 eV per atom on average. Its competing phases and elements may have used any of our builds. Put on one zero, their energies agreed within 0.13 meV per atom in nine of ten, but about one magnetic run in fifty ended in another state."}, "notes": ["A learned potential took the relaxation's first steps, and DFT finished it. No distortion of lower symmetry was looked for, except any that an order of spins or orbitals brings, so the crystal may be unstable against one.", "The hull is built from a list of measured and predicted phases of these elements, in the same method. Most of those were relaxed by a learned potential and then loosely by DFT, which in a few left the potential's cell as it was.", "A label such as Se1 counts that element's sites, in the structure's order.", "Our list of phases has no other structure of this formula, so none was compared.", "Dy and Er are calculated as trivalent, with their 4f electrons held in the core, so those moments and levels are left out. Their PAW files are pslibrary's, regenerated with an added f projector that was set by agreement with VASP.", "Holding 4f in the core leaves false steps in formation energy from one lanthanide to the next. In our tests against measurement, and relative to La₂O₃, the sesquioxides in plain r²SCAN are bound too weakly by 0.4 eV for each Pr, 0.25 for Nd and 0.1 for Sm, and too strongly by up to 0.1 for Tb to Er and 0.2 for Tm. Gd's and Lu's, with 4f in the valence, are 0.15 and 0.2 too weak on that scale. The steps are smaller in alloys. The energy above the hull mostly cancels these steps. A frozen 4f shell overstates the lanthanides' contraction. In our r²SCAN tests against measured cells, insulators' volumes were typically 2% too large with Pr or Nd and 1 to 2% too small with Dy to Tm, against 0.5% too large with Y, La or Lu.", "r²SCAN puts Cu's and Ag's filled d levels too high, so such a compound's gap is typically 0.6 to 1.1 eV too narrow, and can close."], "structure": {"cell": {"a": 3.844, "c": 8.725}, "sites": [["Dy", "1a", 0, 0, 0], ["Er", "1b", 0.5, 0.5, 0.2543], ["Cu", "2c", 0.5, 0, 0.6276], ["O", "2c", 0.5, 0, 0.13], ["Se", "1a", 0, 0, 0.4446], ["Se", "1b", 0.5, 0.5, 0.8117]], "relaxed_in": "r²SCAN", "before_relaxation": {"source": "a calculated one from the Open Quantum Materials Database", "space_group": "P4mm", "cell": {"a": 3.848, "c": 8.731}, "sites": [["Dy", "1a", 0, 0, 0], ["Er", "1b", 0.5, 0.5, 0.2574], ["Cu", "2c", 0.5, 0, 0.6294], ["O", "2c", 0.5, 0, 0.1311], ["Se", "1a", 0, 0, 0.4454], ["Se", "1b", 0.5, 0.5, 0.8137]]}}, "values": {"formation_energy_eV_per_atom": -2.216, "energy_above_hull_meV_per_atom": 14, "band_gap_eV": 1.7, "gap_is_direct": true, "least_direct_gap_eV": 1.7, "density_g_per_cm3": 8.33, "volume_Å3_per_atom": 16.11, "magnetic_order_without_4f_moments": "none", "dimensions_of_bonding": 3, "is_polar": true, "nearest_neighbours_Å": {"Er–O": 2.21, "Dy–O": 2.23, "Cu–Se": 2.5}, "neighbours": {"Dy": "4 O at 2.23 Å and 4 Se at 3.18 Å [1 more Se at 3.88 Å]", "Er": "4 O at 2.21 Å and 4 Se at 3.18 Å [1 more Se at 3.86 Å]", "Cu": "4 Se at 2.50 Å and 4 Cu at 2.72 Å [CuSe₄ tetrahedron, angles 100 to 114°]", "O": "2 Er at 2.21 Å and 2 Dy at 2.23 Å", "Se1": "4 Cu at 2.50 Å and 4 Er at 3.18 Å", "Se2": "4 Cu at 2.50 Å and 4 Dy at 3.18 Å"}, "shortest_distances_of_other_pairs_Å": {"Dy–Er": 3.51, "Dy–Cu": 3.77, "Er–Cu": 3.78, "Dy–Dy": 3.84, "Er–Er": 3.84}, "lowest_mixture_of_other_formulas": [{"formula": "Cu3Se2", "space_group": "P-42_1m", "share_of_atoms": 0.312, "formation_energy_eV_per_atom": -0.191, "structure_is_from": "the Materials Project"}, {"formula": "Dy2O2Se", "space_group": "P-3m1", "share_of_atoms": 0.312, "formation_energy_eV_per_atom": -3.463, "structure_is_from": "the Materials Project"}, {"formula": "Er2O2Se", "space_group": "P-3m1", "share_of_atoms": 0.312, "formation_energy_eV_per_atom": -3.482, "structure_is_from": "the Materials Project"}, {"formula": "Cu", "share_of_atoms": 0.062}], "energy_above_that_mixture_meV_per_atom": 14}, "notes_on_the_results": {"notes": ["Through its 4 O and 4 Se, Dy shares faces with 4 Dy, edges with 4 Er and 4 Cu, and corners with 4 Dy and 8 Cu. Through its 4 O and 4 Se, Er shares faces with 4 Er, edges with 4 Dy and 4 Cu, and corners with 4 Er and 8 Cu. Through its 4 Se, Cu shares edges with 2 Dy, 2 Er and 4 Cu, and corners with 4 Dy, 4 Er and 4 Cu (Cu–Se–Cu 100 to 101°).", "The formation energy is relative to hcp Dy (taken without spin, though weak 5d moments would lower that metal by about 20 meV per atom in r²SCAN with 4f frozen), hcp Er (taken without spin, though weak 5d moments would lower that metal by about 20 meV per atom in r²SCAN with 4f frozen), fcc Cu, O₂ molecules and trigonal Se.", "No moments survive from a start with parallel spins.", "The band gap is direct, at Γ."]}, "run_times": {"relaxation_and_ground_state": ["The learned potential PET-OMat, first guess at the structure, which DFT may not use (8 atoms): 17 s on 4 vCPUs (Intel Xeon).", "Our DFT code, r²SCAN single point, 2 runs (8 atoms): 20 s (294 k-points) and 21 s (72 k-points, spin-polarised) on 4 vCPUs (Intel Xeon).", "Our DFT code, r²SCAN relaxation (8 atoms, 72 k-points, 6 steps): 17 s on 4 vCPUs (Intel Xeon).", "Our DFT code, r²SCAN single point with band energies, 2 runs (8 atoms, 72 k-points): 16 s (bands at 3 k-points) and 19 s (bands at 63 k-points) on 4 vCPUs (Intel Xeon).", "Together these used 7.3 vCPU-minutes."]}}